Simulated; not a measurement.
{"formula": "C6H4ClN3O4", "space_group": "P2_1", "property": "electric field gradients and quadrupole couplings", "method": {"name": "r²SCAN+rVV10", "program": "dft", "known_error": "In our tests on 74 crystals, 83 quadrupole couplings of various elements lay typically 10% from the measured ones, and within 25% four times in five, though small ones can be far off."}, "notes": ["The gradients are for atoms at rest. Vzz is the tensor's principal value of largest size. A coupling is the size of eQVzz/h, for the isotope's tabulated quadrupole moment Q (Stone, IAEA, INDC(NDS)-0833, 2021). A site's number counts its element's sites in the structure's order.", "Our tests had no ²H, and no ¹⁴N in a molecule. Where water or a CH₃, NH₃ or NH₄ group turns, a measured coupling is an average, and can be far smaller.", "The remaining notes are on the crystal's structure and ground state.", "In a crystal of molecules, the gap in r²SCAN+rVV10 was typically 35 to 45% narrower than by G₀W₀ in our tests."], "caution": "Some of these results are doubtful; see the notes after them.", "values": {"sites": {"C1": {"Vzz_1e21_V_per_m2": 2.62, "asymmetry": 0.74}, "C2": {"Vzz_1e21_V_per_m2": 3.78, "asymmetry": 0.35}, "C3": {"Vzz_1e21_V_per_m2": 3.22, "asymmetry": 0.32}, "C4": {"Vzz_1e21_V_per_m2": 2.77, "asymmetry": 0.27}, "C5": {"Vzz_1e21_V_per_m2": 2.77, "asymmetry": 0.76}, "C6": {"Vzz_1e21_V_per_m2": 2.7, "asymmetry": 0.44}, "H1": {"Vzz_1e21_V_per_m2": 2.76, "asymmetry": 0.03, "isotope": "2H", "quadrupole_coupling_size_MHz": 0.191, "highest_NQR_line_MHz": 0.144}, "H2": {"Vzz_1e21_V_per_m2": 2.79, "asymmetry": 0.04, "isotope": "2H", "quadrupole_coupling_size_MHz": 0.193, "highest_NQR_line_MHz": 0.147}, "H3": {"Vzz_1e21_V_per_m2": 3.31, "asymmetry": 0.16, "isotope": "2H", "quadrupole_coupling_size_MHz": 0.229, "highest_NQR_line_MHz": 0.181}, "H4": {"Vzz_1e21_V_per_m2": 3.45, "asymmetry": 0.13, "isotope": "2H", "quadrupole_coupling_size_MHz": 0.239, "highest_NQR_line_MHz": 0.187}, "O1": {"Vzz_1e21_V_per_m2": -21.8, "asymmetry": 0.72, "isotope": "17O", "quadrupole_coupling_size_MHz": 13.5, "highest_NQR_line_MHz": 3.73}, "O2": {"Vzz_1e21_V_per_m2": -22.1, "asymmetry": 0.7, "isotope": "17O", "quadrupole_coupling_size_MHz": 13.7, "highest_NQR_line_MHz": 3.8}, "O3": {"Vzz_1e21_V_per_m2": -21.5, "asymmetry": 0.78, "isotope": "17O", "quadrupole_coupling_size_MHz": 13.3, "highest_NQR_line_MHz": 3.66}, "O4": {"Vzz_1e21_V_per_m2": -21.4, "asymmetry": 0.81, "isotope": "17O", "quadrupole_coupling_size_MHz": 13.3, "highest_NQR_line_MHz": 3.62}, "N1": {"Vzz_1e21_V_per_m2": -2.17, "asymmetry": 0.3, "isotope": "14N", "quadrupole_coupling_size_MHz": 1.07, "highest_NQR_line_MHz": 0.885}, "N2": {"Vzz_1e21_V_per_m2": -1.88, "asymmetry": 0.51, "isotope": "14N", "quadrupole_coupling_size_MHz": 0.927, "highest_NQR_line_MHz": 0.813}, "N3": {"Vzz_1e21_V_per_m2": -5.35, "asymmetry": 0.64, "isotope": "14N", "quadrupole_coupling_size_MHz": 2.65, "highest_NQR_line_MHz": 2.41}, "Cl": {"Vzz_1e21_V_per_m2": 36.9, "asymmetry": 0.12, "Vzz_axis": "towards a neighbouring C", "isotope": "35Cl", "quadrupole_coupling_size_MHz": 72.8, "highest_NQR_line_MHz": 36.5}}}, "structure": {"cell": {"a": 8.058, "b": 3.587, "c": 13.281, "beta": 86.66}, "sites": [["C", "2a", 0.0263, -0.0463, 0.2806], ["C", "2a", 0.0575, 1, 0.1783], ["C", "2a", 0.1457, 0.0384, 0.3499], ["C", "2a", 0.2104, 0.1403, 0.1431], ["C", "2a", 0.2946, 0.185, 0.3147], ["C", "2a", 0.3352, 0.2507, 0.2096], ["H", "2a", 0.0341, 0.423, 0.8743], ["H", "2a", 0.1193, -0.0056, 0.4298], ["H", "2a", 0.4362, 0.9637, 0.7674], ["H", "2a", 0.4911, 0.9582, 0.8925], ["O", "2a", 0.1454, 0.9945, 0.9817], ["O", "2a", 0.1478, 0.1943, 0.5954], ["O", "2a", 0.2417, 0.279, 0.7437], ["O", "2a", 0.3621, 0.3379, 0.0006], ["N", "2a", 0.1314, 0.3001, 0.6834], ["N", "2a", 0.2401, 0.159, 0.0353], ["N", "2a", 0.4801, 0.4017, 0.1809], ["Cl", "2a", 0.4412, 0.3054, 0.398]], "relaxed_in": "r²SCAN+rVV10", "starting_structure": "a measured one from the Crystallography Open Database"}, "ground_state": {"method": "r²SCAN+rVV10", "program": "dft", "energy_above_hull_meV_per_atom": 546, "magnetic_order": "none"}, "notes_on_the_results": {"notes": ["Among the atoms of Cl, Vzz lies along 2 different directions.", "By Löwdin's projections, Cl's p orbital along the axis of Vzz holds 1.24 electrons, and the two across it 1.92 each on average. These counts move charge from anions to cations, so they compare only between sites with like neighbours, and to about 0.03 electron. In our tests such counts followed large changes of a gradient, but not always those of about 10%.", "Where the asymmetry is near 1, Vzz's sign and axis say little.", "The remaining notes are on the crystal's structure and ground state.", "The crystal's relaxation moved far from the starting structure."]}, "run_times": {"this_property": ["r²SCAN+rVV10 single point with electric field gradients (36 atoms, 120 k-points): 29 s on 16 vCPUs (Intel Xeon).", "r²SCAN+rVV10 single point (36 atoms, 120 k-points): 38 s on 16 vCPUs (AMD EPYC).", "Together these used 18 vCPU-minutes."]}}